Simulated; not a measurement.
{"formula": "Tm", "space_group": "P6_3/mmc", "property": "relaxed structure and ground state", "method": {"name": "r²SCAN0", "program": "our DFT code", "in_general": "The crystal is relaxed with density functional theory in our DFT code, a plane-wave PAW code, using r²SCAN0, a hybrid of r²SCAN with a quarter of exact exchange, with spin. DFT starts from a learned potential's guess (PET-MAD or PET-OMat) where that lies near the starting structure, and from the starting structure too where the guess goes far. A few collinear magnetic orders are tried wherever a moment survives, and the relaxation keeps the starting symmetry unless such an order lowers it. All this is at 0 K, for perfectly ordered crystals, without zero-point energy, spin–orbit coupling, a Hubbard U or long-range dispersion forces. Here r²SCAN relaxes each crystal first and searches its magnetic orders. r²SCAN0 then relaxes it again on a coarser k-mesh, and its energy is corrected to the usual mesh by the change that r²SCAN shows between the two. In HSE06, where we tested it, that leaves an error of about 2 meV per atom in an insulator, and up to 20 in a metal. Where both functionals give a crystal no moments and a gap of over 0.15 eV, and r²SCAN shows that the coarser mesh displaces its structure, that is corrected in the same way.", "caveats": ["In a magnetic alloy or element, r²SCAN0 has several states of the d orbitals, and one of lower symmetry may lie below this one. In our tests in HSE06 one did in four of eight such metals, by 0.04 to 0.21 eV per atom. Opposed spins can themselves lower the symmetry and reach such a state, so the difference between the two orders may be off by as much.", "Holding 4f in the core can leave false steps in formation energy against La and Lu, which keep it in the valence. We haven't measured them in r²SCAN0. A frozen 4f shell overstates the lanthanides' contraction. In our r²SCAN tests against measured cells, insulators' volumes were typically 2% too large with Pr or Nd and 1 to 2% too small with Dy to Tm, against 0.5% too large with Y, La or Lu.", "Our PAW files hold the 4f electrons of Tm in the core, as those of a trivalent ion, so its 4f moments and levels are left out unless a method treats that shell by name."]}, "notes": ["Tm is calculated as trivalent, with its 4f electrons held in the core, so their moment and levels are left out. Its PAW file is pslibrary's, regenerated by Quantum ESPRESSO 7.5's atomic code with an added f projector that was set by agreement with VASP.", "Holding 4f in the core can leave false steps in formation energy against La and Lu, which keep it in the valence. We haven't measured them in r²SCAN0. A frozen 4f shell overstates the lanthanides' contraction. In our r²SCAN tests against measured cells, insulators' volumes were typically 2% too large with Pr or Nd and 1 to 2% too small with Dy to Tm, against 0.5% too large with Y, La or Lu.", "In a magnetic alloy or element, r²SCAN0 has several states of the d orbitals, and one of lower symmetry may lie below this one. In our tests in HSE06 one did in four of eight such metals, by 0.04 to 0.21 eV per atom. Opposed spins can themselves lower the symmetry and reach such a state, so the difference between the two orders may be off by as much.", "r²SCAN0 began from r²SCAN's result, and ran on a coarser k-mesh. Its energy is corrected to the usual mesh by the change that r²SCAN shows between the two, which in a metal leaves it uncertain by 5 to 20 meV per atom."], "values": {"volume_Å3_per_atom": 31.04, "density_g_per_cm3": 9.04, "formation_energy_eV_per_atom": 0.0, "band_gap_eV": 0.0, "magnetic_order_without_4f_moments": "ferromagnetic", "net_spin_moment_without_4f_moments_μB_per_formula_unit": 0.7, "largest_atomic_spin_moment_without_4f_moments_μB": 0.4}, "structure": {"cell": {"a": 3.543, "c": 5.71}, "sites": [["Tm", "2c", "1/3", "2/3", 0.25]], "relaxed_in": "r²SCAN0", "starting_structure": "a measured one from the Crystallography Open Database", "before_relaxation": {"space_group": "P6_3/mmc", "cell": {"a": 3.543, "c": 5.571}, "sites": [["Tm", "2c", "1/3", "2/3", 0.25]]}}, "measured": ["Measured at an unlisted temperature: a = 3.543 Å and c = 5.571 Å (Harris and Raynor, Journal of the Less-Common Metals 17, 336, 1969; COD 1540058). The relaxed volume is 2.5% larger."], "notes_on_the_results": {"notes": ["Relaxed Tm: space group P6_3/mmc, 2 atoms in the primitive cell, 31.04 Å³ per atom, 9.04 g/cm³", "Neighbours: Tm has 12 Tm (6 at 3.51 and 6 at 3.54 Å) [anticuboctahedron].", "Formation energy: 0.000 eV per atom, from hcp Tm (space group P6_3/mmc, with weak ferromagnetic 5d moments in r²SCAN0).", "Magnetism: ferromagnetic, with a net moment of 0.70 μB per formula unit (μ₀M = 0.264 T). The moments within atomic spheres, whose radii are about 0.4 of each atom's shortest bond and so grow with it, are Tm 0.40 μB. Tm's 4f moment is left out, since its 4f electrons are held in the core. r²SCAN searched the magnetic orders from seven collinear starts, and its best with opposed spins was then relaxed in r²SCAN0 too. In r²SCAN0 that lies 14.9 meV per Tm above parallel spins, give or take 20 on these k-meshes, which is too little to rank them. In r²SCAN itself, the best order with opposed spins lies 8.6 meV per Tm above parallel spins.", "r²SCAN had relaxed the crystal to 30.49 Å³ per atom.", "Band gap (r²SCAN0): none, so it is a metal."]}, "run_times": {"this_calculation": ["Our DFT code, r²SCAN single point, 16 runs: from 2 s (2 atoms, 1,152 k-points, light settings) to 2.2 min (4 atoms, 576 k-points, spin-polarised, light settings) on 4 vCPUs, summing to 10 min.", "Our DFT code, r²SCAN single point (4 atoms, 1,800 k-points, spin-polarised): 21 s on 16 vCPUs (Intel Xeon).", "Our DFT code, r²SCAN relaxation, 4 runs (2 atoms): from 13 s (4,332 k-points, 3 steps) to 34 s (1,764 k-points, 6 steps) on 4 vCPUs, summing to 92 s.", "Our DFT code, r²SCAN relaxation, 5 runs (spin-polarised): from 9 s (2 atoms, 4,332 k-points, 2 steps) to 40 s (4 atoms, 2,166 k-points, 6 steps) on 16 vCPUs (AMD EPYC), summing to 95 s.", "Our DFT code, r²SCAN0 single point, 2 runs (spin-polarised): 2.3 min (2 atoms, 968 k-points) and 6.5 min (4 atoms, 484 k-points) on 16 vCPUs (AMD EPYC).", "Our DFT code, r²SCAN0 relaxation, 2 runs (spin-polarised): 6.7 min (2 atoms, 968 k-points, 4 steps) and 19 min (4 atoms, 484 k-points, 7 steps) on 16 vCPUs (AMD EPYC).", "Together these used 10 vCPU-hours."]}}